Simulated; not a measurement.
{"formula": "Y5ZrP6", "space_group": "C2/m", "property": "optical response and colour of a metal", "method": {"name": "r²SCAN", "program": "dft", "known_error": "In our tests on 21 metals, its reflectance near 633 nm missed the measured one by 4 percentage points in the median, but by 19 to 28 in copper, TiN and AuAl₂, and in an earlier test by 38 in VN."}, "notes": ["The spectrum is that of independent particles, without local fields or spin–orbit coupling. The free electrons' damping isn't calculated, but taken as 0.1 eV. The transitions between bands are smeared by 0.1 eV, and their lifetimes, which would smooth peaks and dips, are left out.", "A reflectance is a flat surface's at normal incidence, and the colour is that of its mirror reflection in daylight. They and ε are means over polarisations. The film is free-standing and has that mean ε, and the sunlight is AM1.5G. The sphere is far smaller than the wavelength, and a value for a range is a mean over photon energy.", "The lowest plasmon is taken as the first energy at which ε₁ rises through zero with an ε₂ under 2, or under 5 if that zero is sharp. The strongest peak of energy loss can lie far higher."], "values": {"unscreened_plasma_energy_of_free_electrons_eV": 3.38, "least_unscreened_plasma_energy_over_polarisations_eV": 3.26, "polarisation_of_plasmon_and_onset": "none, as they are those of the mean ε", "lowest_plasmon_eV": 0.92, "interband_onset_eV": null, "width_of_clear_window_above_plasmon_eV": 0.09, "reflectance_percent": {"450 nm": 37, "550 nm": 38, "633 nm": 38, "650 nm": 37}, "permittivity_at_633_nm": {"ε1": 10, "ε2": 10}, "interband_ε2": {"0.5 eV": 3.1, "0.75 eV": 0.89, "1 eV": 0.94, "1.25 eV": 5.1, "1.5 eV": 7.0, "2 eV": 10, "3 eV": 10, "5 eV": 8.2}, "colour_CIELAB": {"L*": 68, "a*": 0, "b*": 1, "C*": 1}, "sunlight_absorbed_by_an_opaque_piece_percent": 62, "daylight_through_a_10_nm_film_percent": 37, "width_of_hyperbolic_range_eV": 0.0, "absorption_of_a_small_sphere_in_water_um2_per_um3": {"400 to 700 nm": 12, "700 to 1350 nm": 4.9}, "mean_interband_ε2_from_800_to_2500_nm": 3.1}, "structure": {"cell": {"a": 6.866, "b": 11.884, "c": 6.865, "beta": 109.51}, "sites": [["Y", "2a", 0, 0, 0], ["Y", "4g", 0, 0.3315, 0], ["Y", "4h", 0, 0.1661, 0.5], ["Zr", "2d", 0, 0.5, 0.5], ["P", "4i", 0.2585, 0, 0.7445], ["P", "8j", 0.2428, 0.3382, 0.7435]], "relaxed_in": "r²SCAN", "starting_structure": "a calculated one from the Alexandria database"}, "ground_state": {"method": "r²SCAN", "program": "dft", "energy_above_hull_meV_per_atom": 4, "magnetic_order": "none"}, "notes_on_the_results": {"notes": ["The free electrons' plasma energy is 3.38 eV (3.5 at 36° from a, 3.4 at 16° from c and 3.3 along b). With the transitions between bands, the lowest plasmon lies at 0.92 eV, where the mean ε₁ rises through zero and ε₂, with the free electrons' part, is 2.1. With such a loss a zero counts only if its width is under a fifth of its energy, and this one's width is 0.10 eV, which depends on the assumed damping.", "Up to 8 eV, the mean ε₂ of the transitions between bands has a local peak of 11 at 2.2 eV. It is already over 1 at 0.3 eV, the lowest energy that is looked at, so no onset is given. But it falls under 1 higher up. Counting only energies below 5 eV, it stays there longest from 0.72 eV, and that stretch ends at 1.01 eV. It stays under 1 from the plasmon up to 1.01 eV, which is a clear window of 0.09 eV, less than the transitions are smeared by.", "Between 0.5 and 5 eV, a small sphere of it in water absorbs with its most prominent peak at 0.85 eV, where its cross-section for each volume is 36 μm² per μm³ and ε is −3.4 + 2.3i for the polarisation that absorbs most. By 5 eV that cross-section has risen further, to 45. The sphere's plasmon needs ε₁ near −3.5 and a small ε₂."]}, "run_times": {"this_property": ["r²SCAN single point with independent-particle optics (12 atoms, 252 k-points, 126-point k-mesh for the optics, 156 bands, k·p interpolation between the k-points): 50 s on 16 vCPUs (AMD EPYC)."]}}